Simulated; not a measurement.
{"formula": "Pd8AuGa2", "space_group": "Immm", "property": "optical response and colour of a metal", "method": {"name": "r²SCAN", "program": "dft", "known_error": "In our tests on 21 metals, its reflectance near 633 nm missed the measured one by 4 percentage points in the median, but by 19 to 28 in copper, TiN and AuAl₂, and in an earlier test by 38 in VN."}, "notes": ["The spectrum is that of independent particles, without local fields or spin–orbit coupling. The free electrons' damping isn't calculated, but taken as 0.1 eV. The transitions between bands are smeared by 0.1 eV, and their lifetimes, which would smooth peaks and dips, are left out.", "A reflectance is a flat surface's at normal incidence, and the colour is that of its mirror reflection in daylight. They and ε are means over polarisations. The film is free-standing and has that mean ε, and the sunlight is AM1.5G. The sphere is far smaller than the wavelength, and a value for a range is a mean over photon energy.", "The lowest plasmon is taken as the first energy at which ε₁ rises through zero with an ε₂ under 2, or under 5 if that zero is sharp."], "structure": {"cell": {"a": 4.047, "b": 6.912, "c": 12.071}, "sites": [["Pd", "4g", 0, 0.3048, 0], ["Pd", "4i", 0, 0, 0.1529], ["Pd", "8l", 0, 0.2186, 0.339], ["Au", "2b", 0, 0.5, 0.5], ["Ga", "4j", 0.5, 0, 0.3088]], "relaxed_in": "r²SCAN", "starting_structure": "a calculated one from the Alexandria database"}, "values": {"unscreened_plasma_energy_of_free_electrons_eV": 4.11, "least_unscreened_plasma_energy_over_polarisations_eV": 3.9, "polarisation_of_plasmon_and_onset": "none, as they are those of the mean ε", "lowest_plasmon_eV": null, "interband_onset_eV": null, "reflectance_percent": {"450 nm": 57, "550 nm": 61, "633 nm": 64, "650 nm": 64}, "permittivity_at_633_nm": {"ε1": -9.0, "ε2": 21}, "interband_ε2": {"0.5 eV": 83, "0.75 eV": 65, "1 eV": 45, "1.25 eV": 34, "1.5 eV": 29, "2 eV": 20, "3 eV": 11, "5 eV": 4.7}, "plasmonic_quality_−ε1/ε2_at_633_nm": 0.44, "colour_CIELAB": {"L*": 83, "a*": 1, "b*": 4, "C*": 4}, "sunlight_absorbed_by_an_opaque_piece_percent": 35, "daylight_through_a_10_nm_film_percent": 24, "width_of_hyperbolic_range_eV": 0.0, "absorption_of_a_small_sphere_in_water_um2_per_um3": {"400 to 700 nm": 18, "700 to 1350 nm": 4.3}, "mean_interband_ε2_from_800_to_2500_nm": 49}, "ground_state": {"method": "r²SCAN", "program": "dft", "energy_above_hull_meV_per_atom": 25, "magnetic_order": "none"}, "notes_on_the_results": {"notes": ["The free electrons' plasma energy is 4.11 eV (4.3 along a, 3.9 along b and 4.1 along c). The mean ε₁ first rises through zero at 6.29 eV, but with an ε₂ of 3.9 that is too damped to count as a plasmon. With such a loss a zero counts only if its width is under a fifth of its energy, and this one's width is more than that energy. The mean ε has no plasmon up to 24 eV.", "The mean ε₂ of the transitions between bands is already over 1 at 0.3 eV, the lowest energy that is looked at, so no onset is given.", "At 633 nm, depending on the polarisation, it reflects 63% along a, 63% along b and 65% along c, a contrast of 2 points.", "The absorption of a small sphere of it in water has no strong, clear peak between 0.5 and 5 eV, but rises to 89 μm² per μm³ by 5 eV. The sphere's plasmon needs ε₁ near −3.5 and a small ε₂.", "From 5.77 eV to 6.56 eV, ε₁ is negative for one polarisation and positive for another. But to count as hyperbolic it has to be larger in size than ε₂ in both, and no such range is 0.05 eV wide. Within that stretch it comes nearest at 6.42 eV, where ε is −0.19 + 3.7i along a, 0.19 + 3.9i along b and 0.20 + 3.8i along c.", "The remaining notes are on the crystal's structure and ground state.", "Another structure of this formula, one from Alexandria in space group C2/m, lies 17 meV per atom below the crystal."]}, "run_times": {"this_property": ["r²SCAN single point with independent-particle optics (11 atoms, 432 k-points, 188 bands, k·p interpolation between the k-points): 3.7 min on 4 vCPUs (Intel Xeon)."]}}